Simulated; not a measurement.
{"formula": "K3Np2PuSe6", "space_group": "C2/m", "property": "Bader charges", "method": {"name": "r²SCAN+rVV10, with Bader's analysis of the density", "program": "our DFT code", "known_error": "In our tests on over 100 crystals, our DFT code's and VASP's mean charges of an element differed by 0.01 e in the median, and by about 0.3 e at most, in perchlorates, where our DFT code's match a calculation with all the electrons."}, "notes": ["A Bader charge is not an oxidation state: in a salt it's usually smaller, and in an alloy it also counts how the atoms share the space.", "Our own script averages the atoms' charges, and gives any maximum of the density on a bond between two like atoms of a non-metal or metalloid to those atoms.", "The values leave out spin–orbit coupling.", "The remaining notes are on the crystal's structure and ground state.", "A partly filled 5f shell has several states in r²SCAN, and a calculation can end in one that is up to 0.1 eV per atom above the lowest, with another gap and another ranking of the magnetic orders.", "The ground state's moments on neptunium and plutonium are the spins alone, without the orbital moments that spin–orbit coupling brings. The real moments on neptunium and plutonium, and their order, may be quite different, or they may vanish.", "r²SCAN puts the filled 5f levels of neptunium and plutonium too high and the empty ones too low, so the real gap may be much wider than r²SCAN's.", "r²SCAN+rVV10 can choose the wrong magnetic order, or give one to a crystal that really has none."], "structure": {"cell": {"a": 7.442, "b": 12.918, "c": 7.936, "beta": 108.19}, "sites": [["K", "2a", 0, 0, 0], ["K", "4g", 0, 0.3337, 0], ["Np", "4h", 0, 0.167, 0.5], ["Pu", "2d", 0, 0.5, 0.5], ["Se", "4i", 0.239, 0, 0.712], ["Se", "8j", 0.2367, 0.3332, 0.7116]], "relaxed_in": "r²SCAN+rVV10", "starting_structure": "a calculated one from the Alexandria database"}, "values": {"mean_charges_e": {"K": 0.8, "Np": 1.8, "Pu": 1.72, "Se": -1.29}, "mean_basin_volumes_Å3": {"K": 21.5, "Np": 22.4, "Pu": 22.0, "Se": 38.5}}, "ground_state": {"method": "r²SCAN+rVV10", "program": "our DFT code", "energy_above_hull_meV_per_atom": 0, "magnetic_order": "ferromagnetic"}, "run_times": {"this_property": ["Our DFT code, r²SCAN+rVV10 single point with Bader charges (12 atoms, 288 k-points, spin-polarised): 7.5 min on 32 vCPUs (Intel Xeon)."]}}